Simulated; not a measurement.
{"material": "A free film of monoclinic (P2₁/c) HfO2 with (010) faces, 6 layers of cations thick, at its crystal's own lattice, with 1 × (O replaced by NH) on each face of the cell", "series": ["A free film of monoclinic (P2₁/c) HfO2 with (010) faces, 6 layers of cations thick, at its crystal's own lattice, with both faces ended alike. What changes is the ending.", "A free film of HfO2 with faces that come from the fluorite cube's {100}, 6 layers of cations thick, at its crystal's own lattice, with 1 × (O replaced by NH) on each face of the cell. What changes is the phase and its face.", "A free film of a compound in the phase monoclinic (P2₁/c) with (010) faces, 6 layers of cations thick, at its crystal's own lattice, with 1 × (O replaced by NH) on each face of the cell. What changes is the compound.", "A free film of monoclinic (P2₁/c) HfO2 with (010) faces, 6 layers of cations thick, at its crystal's own lattice, with n × (O replaced by NH) on each face of the cell. What changes is the number n."], "method": "Plane-wave PAW DFT in VASP 6.6.1, with static nuclei and a 600 eV cutoff, on a neutral periodic film of Hf12O22N2H2 with 14 Å of vacuum and a dipole correction. It was cut from the crystal's r²SCAN+rVV10 structure (indexed on a cell of 5.087, 5.183 and 5.249 Å at 90.0°, 99.3° and 90.0°), with a face of 5.087 × 5.249 Å at 80.7°. Energies are on a 2×2 k-mesh that is shifted off Γ. Levels are on a 2×2 one with Γ, which can miss a band's edge, and so are HSE06's energies, as differences from r²SCAN+rVV10's. One-shot HSE06 is HSE06's energy and levels on r²SCAN+rVV10's orbitals, without self-consistency. There is no vibrational energy, substrate or electrode. The learned potential PET-MAD, with an electrostatic term of ours, relaxed 440 arrangements of a face on 1 cut of the crystal, with the inside held, and then 27 whole films. With its steps, r²SCAN+rVV10 relaxed 1 structure. No larger cell was searched, and no other phase unless the film fell into it. Every atom was free, with no symmetry. The other functionals' values are single points on that structure and on its crystal's. By our own marks, a film keeps its phase if at most a twentieth of its middle layers' bonds break, as few are new, and as vectors they lie within 0.42 Å of the crystal's on average. A bond that moves by over 1.2 Å counts as broken.", "known_errors": ["We have no measured energy for this sort of ending.", "The crystals' ionisation energies in HSE06, one-shot or self-consistent, against 9 from photoemission on oxides and GaN: 7% off on average (our mark is 10%), and 3 are too large in size; the changes between them are 71% off (mark 50%), and 24 of 27 go the right way. This missed our marks.", "A search with twice the effort, from another seed, found a lower form, by over 0.02 J/m², in 3 of 34 films with an ending or moved ions that keep their phase. The largest gain was 0.09 J/m², or 8% of their mean surface energy.", "The records give the forms so found, but a film with no such start may have missed as much.", "With hydrogen on the faces, the levels depend on which of several nearly tied arrangements is lowest. In 33 of our first 94 watered films with several forms, those within 0.1 eV of each other differed by over 0.5 eV in the vacuum's step, and by up to 1.9 eV, or 30% of an ionisation energy.", "In PBEsol, Quantum ESPRESSO's energies for each area differ from VASP's by 1.1% on average, in 82 of our bare films.", "On average over the 348 of our bare HfO2 films that had both, one-shot HSE06 differs from self-consistent HSE06 by 0.3% in the energy for each area, +0.05 eV (+0.6%) in the ionisation energy and +0.13 eV (+2.5%) in the gap.", "Another code, our DFT code, with its own PAW files, puts the polar, antipolar and tetragonal crystals' r²SCAN+rVV10 energies over the monoclinic's within 2.1 meV per cation of VASP's, and within 3.5%."], "thickness_at_the_crystal's_density_nm": 1.55, "r²SCAN+rVV10_phase": "Of the 42 bonds that its middle has as cut, it has broken 2, and it has made 0 new. As vectors they lie 0.27 Å from the crystal's. The coordination there is 6.6. So it keeps its phase.", "energies": {"about": "The film's energy over that of its crystal and the gases, for the area of its two faces, so it's their mean. The cell takes up 2 NH3 and gives off 2 H2O, as free molecules at 0 K.", "surface_energy_J_per_m2": {"r²SCAN+rVV10": 2.45, "r²SCAN": 2.24, "PBEsol": 2.103, "LDA": 2.34, "one-shot HSE06": 2.068, "HSE06": 2.064, "spread_as_percent_of_the_main_value": 16}, "the_compound's_usual_phase": "monoclinic (P2₁/c)", "the_film's_energy_over_that_phase's_crystal_and_the_gases_meV_per_cation": {"r²SCAN+rVV10": 671.4, "r²SCAN": 614.0, "PBEsol": 576.5, "LDA": 641.3, "one-shot HSE06": 566.8, "HSE06": 565.8}, "coverage": "3.80 × (O replaced by NH) per nm²", "energy_of_the_change_from_the_bare_film_eV": {"for": "each (O replaced by NH)", "r²SCAN+rVV10": 1.075, "r²SCAN": 1.113, "PBEsol": 1.028, "LDA": 0.998, "one-shot HSE06": 1.045, "HSE06": 1.041, "methods_agree_on_the_sign": "yes"}}, "r²SCAN+rVV10_stress": {"about": "The film's stress beyond its crystal's, as the mean of its two faces. It's positive where a face would shrink, and x is along the cell's first axis.", "surface_stress_N_per_m": {"xx": 0.43, "yy": 4.42, "xy": 0.99}}, "levels_eV": {"the_top's_vacuum_over_the_bottom's": {"r²SCAN+rVV10": 0.0, "r²SCAN": 0.0, "PBEsol": 0.0, "LDA": 0.0, "HSE06": 0.0}, "about_the_edges": "Against the vacuum beside each face. The film's own edges are its last filled and first empty levels, wherever in the film they lie. The crystal's edges are those of the bulk, placed by the mean potential at the middle layers' cations, so they leave out surface states and confinement.", "the_film's_own_edges": {"r²SCAN+rVV10": {"top": {"ionisation_energy": 6.51, "electron_affinity": 2.76}, "bottom": {"ionisation_energy": 6.51, "electron_affinity": 2.76}, "gap": 3.75}, "one-shot HSE06": {"top": {"ionisation_energy": 7.07, "electron_affinity": 2.27}, "bottom": {"ionisation_energy": 7.07, "electron_affinity": 2.27}, "gap": 4.8}, "HSE06": {"top": {"ionisation_energy": 7.07, "electron_affinity": 2.36}, "bottom": {"ionisation_energy": 7.07, "electron_affinity": 2.36}, "gap": 4.72}}, "the_crystal's_edges": {"r²SCAN+rVV10": {"top": {"ionisation_energy": 7.1, "electron_affinity": 2.54}, "bottom": {"ionisation_energy": 7.1, "electron_affinity": 2.55}, "gap": 4.55}, "one-shot HSE06": {"top": {"ionisation_energy": 7.83, "electron_affinity": 2.08}, "bottom": {"ionisation_energy": 7.84, "electron_affinity": 2.08}, "gap": 5.75}, "HSE06": {"top": {"ionisation_energy": 7.83, "electron_affinity": 2.17}, "bottom": {"ionisation_energy": 7.83, "electron_affinity": 2.18}, "gap": 5.66}}, "change_in_the_crystal's_ionisation_energy_from_the_bare_film_as_the_faces'_mean": {"r²SCAN+rVV10": -1.17, "one-shot HSE06": -1.16, "HSE06": -1.19, "methods_agree_on_the_sign": "yes"}}, "r²SCAN+rVV10_structure": {"about": "Coordinations are Hoppe's effective ones, with their weighted bond lengths. An anion's charge is Bader's, with its hydrogens'. A face's anions are those down to 1.2 Å under its outer layer of cations.", "space_group_within_0.05_A": "Pc", "its_cut_leaves_two_like_faces": true, "the_crystal": {"coordination": 6.8, "bond_A": 2.125, "bader_charge_e": 2.65, "anions": ["4 O on 3 cations at 2.08 Å, -1.30 e", "4 O on 4 cations at 2.19 Å, -1.35 e"]}, "layers_of_cations_from_the_top": {"coordination": [5.4, 6.6, 6.6, 6.6, 6.6, 5.4], "bond_A": [2.1, 2.13, 2.12, 2.12, 2.13, 2.1], "bader_charge_e": [2.57, 2.64, 2.65, 2.65, 2.64, 2.57]}, "spacings_between_them_A": [2.367, 2.638, 2.573, 2.638, 2.367], "their_changes_from_the_crystal's_percent": [-8.7, 1.8, -0.7, 1.8, -8.7], "each_face's_anions_and_any_foreign_ones_inside": {"top": ["1 NH on 2 cations at 2.06 Å, -1.15 e", "1 O on 2 cations at 1.97 Å, -1.25 e", "2 O on 4 cations at 2.21 Å, -1.37 e"], "bottom": ["1 NH on 2 cations at 2.06 Å, -1.14 e", "1 O on 2 cations at 1.97 Å, -1.25 e", "2 O on 4 cations at 2.21 Å, -1.37 e"]}, "cell_A": [[5.087, 0.0, 0.0], [0.849, 5.18, 0.0], [0.0, 0.0, 31.0]], "fractional_positions": {"H": "0.4969 0.5077 0.7742; 0.4964 0.0076 0.2258", "N": "0.4979 0.5069 0.7414; 0.4975 0.0068 0.2586", "O": "0.9995 0.0015 0.7373; 0.9989 0.5063 0.6776; 0.4986 0.0030 0.6763; 0.5070 0.5005 0.6555; 0.9939 0.0224 0.6517; 0.1007 0.6194 0.5972; 0.5396 0.0308 0.5896; 0.6099 0.5456 0.5747; 0.0639 0.1534 0.5713; 0.9321 0.8540 0.5149; 0.4438 0.0383 0.5021; 0.4438 0.5383 0.4979; 0.9321 0.3540 0.4851; 0.0638 0.6534 0.4287; 0.6098 0.0456 0.4253; 0.5395 0.5308 0.4104; 0.1006 0.1195 0.4028; 0.9936 0.5225 0.3483; 0.5067 0.0006 0.3445; 0.4983 0.5031 0.3237; 0.9987 0.0063 0.3224; 0.9990 0.5013 0.2627", "Hf": "0.7505 0.2510 0.7031; 0.2489 0.7567 0.7028; 0.7488 0.7440 0.6272; 0.2437 0.2642 0.6260; 0.2840 0.8054 0.5484; 0.7275 0.2344 0.5346; 0.7275 0.7344 0.4654; 0.2840 0.3054 0.4516; 0.2435 0.7642 0.3740; 0.7486 0.2440 0.3728; 0.2486 0.2567 0.2972; 0.7502 0.7511 0.2969"}}, "run_times": ["a crystal's r²SCAN+rVV10 relaxation in VASP, with steps from PET-MAD, 3 runs (12 to 24 atoms): 415 to 482 s each on 16 vCPUs (AMD EPYC).", "a search of the faces with the learned potential PET-MAD, 5 runs (36 to 38 atoms): 112 to 227 s each on 16 vCPUs (AMD EPYC, Intel Xeon).", "a film's r²SCAN+rVV10 relaxation in VASP, with steps from PET-MAD, 2 runs (36 to 38 atoms): 463 to 543 s each on 16 vCPUs (AMD EPYC, Intel Xeon).", "relaxations with the learned potential PET-MAD, 3 runs (36 to 38 atoms): 22 to 58 s each on 8 vCPUs (AMD EPYC, Intel Xeon).", "a film's single points in VASP, in r²SCAN+rVV10, r²SCAN, PBEsol and the LDA, with Bader's charges by critic2, 2 runs (36 to 38 atoms): 526 to 721 s each on 16 vCPUs (AMD EPYC, Intel Xeon).", "a film's one-shot HSE06 single point in VASP, after one in r²SCAN+rVV10, 2 runs (36 to 38 atoms): 325 to 354 s each on 16 vCPUs (AMD EPYC, Intel Xeon).", "a film's HSE06 single point in VASP, after one in r²SCAN+rVV10, 2 runs (36 to 38 atoms): 1,428 to 2,075 s each on 32 vCPUs (AMD EPYC, Intel Xeon).", "a crystal's single points in VASP, in r²SCAN+rVV10, r²SCAN, PBEsol and the LDA, with Bader's charges by critic2 (12 atoms): 205 s on 8 vCPUs (AMD EPYC).", "a crystal's one-shot HSE06 single point in VASP, after one in r²SCAN+rVV10, 2 runs (12 atoms): 109 to 135 s each on 8 vCPUs (AMD EPYC).", "a crystal's HSE06 single point in VASP, after one in r²SCAN+rVV10 (12 atoms): 406 s on 16 vCPUs (Intel Xeon).", "a crystal's single points in VASP, in r²SCAN+rVV10, r²SCAN, PBEsol and the LDA, with Bader's charges by critic2 (12 atoms): 176 s on 16 vCPUs (AMD EPYC).", "a crystal's HSE06 single point in VASP, after one in r²SCAN+rVV10 (12 atoms): 583 s on 32 vCPUs (AMD EPYC).", "a crystal's r²SCAN+rVV10 relaxation in VASP, with steps from PET-MAD, 6 runs (12 atoms): 264 to 519 s each on 8 vCPUs (AMD EPYC).", "a molecule's r²SCAN+rVV10 relaxation in VASP, and its single points in the other functionals, 2 runs (3 to 4 atoms): 344 to 457 s each on 16 vCPUs (AMD EPYC, Intel Xeon)."]}